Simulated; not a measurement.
{"series": "The cleavage of rock-salt TiN", "what_changes": "the plane", "about": "These values are gathered from the members' own records, and the series may have further members that aren't given here. A pair of members is compared in the methods that have both. The methods disagree on it if two put it in opposite orders, each by more than any stated margin, and it's otherwise too close to tell if one is within that margin. Signs are counted likewise. A percentage is null where the mean size is within the margin. Agreement between methods doesn't show that they're right.", "quantities": [{"quantity": "the lowest relaxed work of separation, in J/m²", "methods_and_checks": ["The work of separation is the energy to part the crystal at a cut, per unit area, and so is the sum of the two new faces' energies. The rigid one moves the two sides apart with no atom relaxed, and the traction is its slope with the opening. r²SCAN relaxed a member in VASP 6.6.1 (a patched build), and any other functional is a single point on its structures, strained to its own lattice but for HSE06 and r²SCAN+rVV10. The main method missed its check against published measurements, most of them taken from abstracts or at second hand: Griffith's toughness was off by 64% (1.3 MPa√m) at the median of 12 measured planes of metallic crystals, and too low in 9, as plastic flow adds to the real one, and the order was right in 60% of the pairs whose measurements differ by over 30%. The plane of lowest toughness was one that is seen to cleave most readily in 36 of 47 crystals."], "members": [{"member": "(1 1 1)", "note": "r²SCAN gave the host's atoms at the faces moments of up to 0.51 μB, though the crystal isn't a magnet. It tends to overstate metals' magnetism.", "r2SCAN": 5.58, "PBEsol": 5.88, "RPBE": 4.19, "r2SCAN+rVV10": 6.31}, {"member": "(1 0 0)", "r2SCAN": 2.97, "PBEsol": 3.0, "RPBE": 2.06, "r2SCAN+rVV10": 3.6}, {"member": "(1 1 0)", "note": "From either of two starts, a single point for PBEsol's value kept under half the moments of the state that it repeats, so it may be another magnetic state's. r²SCAN gave the host's atoms at the faces moments of up to 0.47 μB, though the crystal isn't a magnet. It tends to overstate metals' magnetism.", "r2SCAN": 4.52, "PBEsol": 4.62, "RPBE": 3.36, "r2SCAN+rVV10": 5.2}, {"member": "(3 1 1)", "note": "r²SCAN gave the host's atoms at the faces moments of up to 0.65 μB, though the crystal isn't a magnet. It tends to overstate metals' magnetism.", "r2SCAN": 4.91, "PBEsol": 5.12, "RPBE": 3.79, "r2SCAN+rVV10": 5.57}, {"member": "(2 1 0)", "note": "From either of two starts, a single point for PBEsol's value kept under half the moments of the state that it repeats, so it may be another magnetic state's. From either of two starts, a single point for RPBE's value kept under half the moments of the state that it repeats, so it may be another magnetic state's. r²SCAN gave the host's atoms at the faces moments of up to 0.26 μB, though the crystal isn't a magnet. It tends to overstate metals' magnetism.", "r2SCAN": 4.14, "PBEsol": 4.21, "RPBE": 2.99, "r2SCAN+rVV10": 4.83}, {"member": "(2 1 1)", "note": "No wider cell was searched. r²SCAN gave the host's atoms at the faces moments of up to 0.6 μB, though the crystal isn't a magnet. It tends to overstate metals' magnetism.", "r2SCAN": 5.97, "PBEsol": 6.4, "RPBE": 4.88, "r2SCAN+rVV10": 6.61}, {"member": "(3 1 0)", "note": "No wider cell was searched. From either of two starts, a single point for PBEsol's value kept under half the moments of the state that it repeats, so it may be another magnetic state's. r²SCAN gave the host's atoms at the faces moments of up to 0.24 μB, though the crystal isn't a magnet. It tends to overstate metals' magnetism.", "r2SCAN": 4.05, "PBEsol": 4.15, "RPBE": 2.97, "r2SCAN+rVV10": 4.71}], "agreement": {"margin": 0.03, "all methods": {"on_each_member's_sign": {"agree": 7, "disagree": 0}, "on_each_pair's_order": {"agree": 20, "disagree": 0, "too_close_to_tell": 1}}, "PBEsol against r2SCAN": {"on_each_member's_sign": {"agree": 7, "disagree": 0}, "on_each_pair's_order": {"agree": 21, "disagree": 0}, "mean_difference": 0.177, "mean_absolute_difference_as_percent_of_the_mean_size": 3.9, "mean_absolute_difference_in_changes_between_members_as_percent_of_their_mean_size": 13.8}, "RPBE against r2SCAN": {"on_each_member's_sign": {"agree": 7, "disagree": 0}, "on_each_pair's_order": {"agree": 20, "disagree": 0, "too_close_to_tell": 1}, "mean_difference": -1.13, "mean_absolute_difference_as_percent_of_the_mean_size": 24.6, "mean_absolute_difference_in_changes_between_members_as_percent_of_their_mean_size": 12.9}, "r2SCAN+rVV10 against r2SCAN": {"on_each_member's_sign": {"agree": 7, "disagree": 0}, "on_each_pair's_order": {"agree": 21, "disagree": 0}, "mean_difference": 0.67, "mean_absolute_difference_as_percent_of_the_mean_size": 14.6, "mean_absolute_difference_in_changes_between_members_as_percent_of_their_mean_size": 3.3}}}, {"quantity": "the rigid work of separation, in J/m²", "methods_and_checks": ["The work of separation is the energy to part the crystal at a cut, per unit area, and so is the sum of the two new faces' energies. The rigid one moves the two sides apart with no atom relaxed, and the traction is its slope with the opening. r²SCAN relaxed a member in VASP 6.6.1 (a patched build), and any other functional is a single point on its structures, strained to its own lattice but for HSE06 and r²SCAN+rVV10. The main method missed its check against published measurements, most of them taken from abstracts or at second hand: Griffith's toughness was off by 64% (1.3 MPa√m) at the median of 12 measured planes of metallic crystals, and too low in 9, as plastic flow adds to the real one, and the order was right in 60% of the pairs whose measurements differ by over 30%. The plane of lowest toughness was one that is seen to cleave most readily in 36 of 47 crystals."], "members": [{"member": "(1 1 1)", "note": "r²SCAN gave the host's atoms at the faces moments of up to 0.51 μB, though the crystal isn't a magnet. It tends to overstate metals' magnetism.", "r2SCAN": 10.55, "PBEsol": 10.62, "RPBE": 8.98, "r2SCAN+rVV10": 11.16}, {"member": "(1 0 0)", "r2SCAN": 3.6, "PBEsol": 3.66, "RPBE": 2.71, "r2SCAN+rVV10": 4.22}, {"member": "(1 1 0)", "note": "From either of two starts, a single point for PBEsol's value kept under half the moments of the state that it repeats, so it may be another magnetic state's. r²SCAN gave the host's atoms at the faces moments of up to 0.47 μB, though the crystal isn't a magnet. It tends to overstate metals' magnetism.", "r2SCAN": 6.62, "PBEsol": 6.81, "RPBE": 5.52, "r2SCAN+rVV10": 7.25}, {"member": "(3 1 1)", "note": "r²SCAN gave the host's atoms at the faces moments of up to 0.65 μB, though the crystal isn't a magnet. It tends to overstate metals' magnetism.", "r2SCAN": 6.85, "PBEsol": 7.11, "RPBE": 5.7, "r2SCAN+rVV10": 7.48}, {"member": "(2 1 0)", "note": "From either of two starts, a single point for PBEsol's value kept under half the moments of the state that it repeats, so it may be another magnetic state's. From either of two starts, a single point for RPBE's value kept under half the moments of the state that it repeats, so it may be another magnetic state's. r²SCAN gave the host's atoms at the faces moments of up to 0.26 μB, though the crystal isn't a magnet. It tends to overstate metals' magnetism.", "r2SCAN": 5.61, "PBEsol": 5.77, "RPBE": 4.57, "r2SCAN+rVV10": 6.25}, {"member": "(2 1 1)", "note": "No wider cell was searched. r²SCAN gave the host's atoms at the faces moments of up to 0.6 μB, though the crystal isn't a magnet. It tends to overstate metals' magnetism.", "r2SCAN": 8.02, "PBEsol": 8.31, "RPBE": 6.79, "r2SCAN+rVV10": 8.66}, {"member": "(3 1 0)", "note": "No wider cell was searched. From either of two starts, a single point for PBEsol's value kept under half the moments of the state that it repeats, so it may be another magnetic state's. r²SCAN gave the host's atoms at the faces moments of up to 0.24 μB, though the crystal isn't a magnet. It tends to overstate metals' magnetism.", "r2SCAN": 5.08, "PBEsol": 5.22, "RPBE": 4.06, "r2SCAN+rVV10": 5.72}], "agreement": {"margin": 0.03, "all methods": {"on_each_member's_sign": {"agree": 7, "disagree": 0}, "on_each_pair's_order": {"agree": 21, "disagree": 0}}, "PBEsol against r2SCAN": {"on_each_member's_sign": {"agree": 7, "disagree": 0}, "on_each_pair's_order": {"agree": 21, "disagree": 0}, "mean_difference": 0.167, "mean_absolute_difference_as_percent_of_the_mean_size": 2.5, "mean_absolute_difference_in_changes_between_members_as_percent_of_their_mean_size": 4.0}, "RPBE against r2SCAN": {"on_each_member's_sign": {"agree": 7, "disagree": 0}, "on_each_pair's_order": {"agree": 21, "disagree": 0}, "mean_difference": -1.14, "mean_absolute_difference_as_percent_of_the_mean_size": 17.3, "mean_absolute_difference_in_changes_between_members_as_percent_of_their_mean_size": 9.2}, "r2SCAN+rVV10 against r2SCAN": {"on_each_member's_sign": {"agree": 7, "disagree": 0}, "on_each_pair's_order": {"agree": 21, "disagree": 0}, "mean_difference": 0.63, "mean_absolute_difference_as_percent_of_the_mean_size": 9.5, "mean_absolute_difference_in_changes_between_members_as_percent_of_their_mean_size": 0.5}}}, {"quantity": "the peak of the rigid traction, in GPa", "methods_and_checks": ["The work of separation is the energy to part the crystal at a cut, per unit area, and so is the sum of the two new faces' energies. The rigid one moves the two sides apart with no atom relaxed, and the traction is its slope with the opening. r²SCAN relaxed a member in VASP 6.6.1 (a patched build), and any other functional is a single point on its structures, strained to its own lattice but for HSE06 and r²SCAN+rVV10. The main method missed its check against published measurements, most of them taken from abstracts or at second hand: Griffith's toughness was off by 64% (1.3 MPa√m) at the median of 12 measured planes of metallic crystals, and too low in 9, as plastic flow adds to the real one, and the order was right in 60% of the pairs whose measurements differ by over 30%. The plane of lowest toughness was one that is seen to cleave most readily in 36 of 47 crystals."], "members": [{"member": "(1 1 1)", "note": "r²SCAN gave the host's atoms at the faces moments of up to 0.51 μB, though the crystal isn't a magnet. It tends to overstate metals' magnetism.", "r2SCAN": 67.7, "PBEsol": 68.4, "RPBE": 58.7, "r2SCAN+rVV10": 69.4}, {"member": "(1 0 0)", "r2SCAN": 31.9, "PBEsol": 33.4, "RPBE": 26.8, "r2SCAN+rVV10": 33.8}, {"member": "(1 1 0)", "note": "From either of two starts, a single point for PBEsol's value kept under half the moments of the state that it repeats, so it may be another magnetic state's. r²SCAN gave the host's atoms at the faces moments of up to 0.47 μB, though the crystal isn't a magnet. It tends to overstate metals' magnetism.", "r2SCAN": 47.1, "PBEsol": 48.2, "RPBE": 40.3, "r2SCAN+rVV10": 48.9}, {"member": "(3 1 1)", "note": "r²SCAN gave the host's atoms at the faces moments of up to 0.65 μB, though the crystal isn't a magnet. It tends to overstate metals' magnetism.", "r2SCAN": 44.7, "PBEsol": 45.8, "RPBE": 38.2, "r2SCAN+rVV10": 46.5}, {"member": "(2 1 0)", "note": "From either of two starts, a single point for PBEsol's value kept under half the moments of the state that it repeats, so it may be another magnetic state's. From either of two starts, a single point for RPBE's value kept under half the moments of the state that it repeats, so it may be another magnetic state's. r²SCAN gave the host's atoms at the faces moments of up to 0.26 μB, though the crystal isn't a magnet. It tends to overstate metals' magnetism.", "r2SCAN": 41.0, "PBEsol": 42.2, "RPBE": 34.9, "r2SCAN+rVV10": 42.8}, {"member": "(2 1 1)", "note": "No wider cell was searched. r²SCAN gave the host's atoms at the faces moments of up to 0.6 μB, though the crystal isn't a magnet. It tends to overstate metals' magnetism.", "r2SCAN": 54.0, "PBEsol": 55.1, "RPBE": 46.5, "r2SCAN+rVV10": 55.8}, {"member": "(3 1 0)", "note": "No wider cell was searched. From either of two starts, a single point for PBEsol's value kept under half the moments of the state that it repeats, so it may be another magnetic state's. r²SCAN gave the host's atoms at the faces moments of up to 0.24 μB, though the crystal isn't a magnet. It tends to overstate metals' magnetism.", "r2SCAN": 37.1, "PBEsol": 38.4, "RPBE": 31.4, "r2SCAN+rVV10": 39.0}], "agreement": {"margin": 0.3, "all methods": {"on_each_member's_sign": {"agree": 7, "disagree": 0}, "on_each_pair's_order": {"agree": 21, "disagree": 0}}, "PBEsol against r2SCAN": {"on_each_member's_sign": {"agree": 7, "disagree": 0}, "on_each_pair's_order": {"agree": 21, "disagree": 0}, "mean_difference": 1.14, "mean_absolute_difference_as_percent_of_the_mean_size": 2.5, "mean_absolute_difference_in_changes_between_members_as_percent_of_their_mean_size": 2.0}, "RPBE against r2SCAN": {"on_each_member's_sign": {"agree": 7, "disagree": 0}, "on_each_pair's_order": {"agree": 21, "disagree": 0}, "mean_difference": -6.67, "mean_absolute_difference_as_percent_of_the_mean_size": 14.4, "mean_absolute_difference_in_changes_between_members_as_percent_of_their_mean_size": 10.9}, "r2SCAN+rVV10 against r2SCAN": {"on_each_member's_sign": {"agree": 7, "disagree": 0}, "on_each_pair's_order": {"agree": 21, "disagree": 0}, "mean_difference": 1.81, "mean_absolute_difference_as_percent_of_the_mean_size": 3.9, "mean_absolute_difference_in_changes_between_members_as_percent_of_their_mean_size": 0.5}}}, {"quantity": "Griffith's toughness at its least, in MPa√m", "methods_and_checks": ["The work of separation is the energy to part the crystal at a cut, per unit area, and so is the sum of the two new faces' energies. The rigid one moves the two sides apart with no atom relaxed, and the traction is its slope with the opening. r²SCAN relaxed a member in VASP 6.6.1 (a patched build), and any other functional is a single point on its structures, strained to its own lattice but for HSE06 and r²SCAN+rVV10. The main method missed its check against published measurements, most of them taken from abstracts or at second hand: Griffith's toughness was off by 64% (1.3 MPa√m) at the median of 12 measured planes of metallic crystals, and too low in 9, as plastic flow adds to the real one, and the order was right in 60% of the pairs whose measurements differ by over 30%. The plane of lowest toughness was one that is seen to cleave most readily in 36 of 47 crystals."], "members": [{"member": "(1 1 1)", "note": "r²SCAN gave the host's atoms at the faces moments of up to 0.51 μB, though the crystal isn't a magnet. It tends to overstate metals' magnetism.", "r2SCAN": 1.7}, {"member": "(1 0 0)", "r2SCAN": 1.27}, {"member": "(1 1 0)", "note": "From either of two starts, a single point for PBEsol's value kept under half the moments of the state that it repeats, so it may be another magnetic state's. r²SCAN gave the host's atoms at the faces moments of up to 0.47 μB, though the crystal isn't a magnet. It tends to overstate metals' magnetism.", "r2SCAN": 1.52}, {"member": "(3 1 1)", "note": "r²SCAN gave the host's atoms at the faces moments of up to 0.65 μB, though the crystal isn't a magnet. It tends to overstate metals' magnetism.", "r2SCAN": 1.61}, {"member": "(2 1 0)", "note": "From either of two starts, a single point for PBEsol's value kept under half the moments of the state that it repeats, so it may be another magnetic state's. From either of two starts, a single point for RPBE's value kept under half the moments of the state that it repeats, so it may be another magnetic state's. r²SCAN gave the host's atoms at the faces moments of up to 0.26 μB, though the crystal isn't a magnet. It tends to overstate metals' magnetism.", "r2SCAN": 1.47}, {"member": "(2 1 1)", "note": "No wider cell was searched. r²SCAN gave the host's atoms at the faces moments of up to 0.6 μB, though the crystal isn't a magnet. It tends to overstate metals' magnetism.", "r2SCAN": 1.76}, {"member": "(3 1 0)", "note": "No wider cell was searched. From either of two starts, a single point for PBEsol's value kept under half the moments of the state that it repeats, so it may be another magnetic state's. r²SCAN gave the host's atoms at the faces moments of up to 0.24 μB, though the crystal isn't a magnet. It tends to overstate metals' magnetism.", "r2SCAN": 1.47}]}]}